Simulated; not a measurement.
{"formula": "Tl2PbCeSe4", "space_group": "P2/m", "property": "electric field gradients and quadrupole couplings", "method": {"name": "r²SCAN+rVV10", "program": "dft", "known_error": "In our tests on 74 crystals, 83 quadrupole couplings of various elements lay typically 10% from the measured ones, and within 25% four times in five, though small ones can be far off."}, "notes": ["The gradients are for atoms at rest. Vzz is the tensor's principal value of largest size. A site's number counts its element's sites in the structure's order.", "Spin–orbit coupling is left out, which can move the gradients at and beside Tl, Pb and Ce. In our tests it moved some heavy elements' by next to nothing, and Bi's in Bi₂Se₃ by over half.", "We haven't compared a gradient at Tl1, Tl2 and Pb with measurement, so the known error doesn't cover it.", "The remaining notes are on the crystal's structure and ground state.", "r²SCAN leaves the 4f electron of trivalent Ce at the Fermi level, which can make an insulator a metal. A partly filled 4f shell has several states in r²SCAN, and a calculation can end in one that is up to 0.1 eV per atom above the lowest.", "The ground state's two gaps alone don't show whether spin–orbit coupling has inverted the bands.", "Without spin–orbit coupling, the gap in r²SCAN+rVV10 of a compound of Pb, Bi or Po can be far wider than the real one, as it is in PbTe and Bi₂Te₃."], "caution": "Some of these results are doubtful; see the notes after them.", "values": {"sites": {"Tl1": {"Vzz_1e21_V_per_m2": -3.99, "asymmetry": 0.58}, "Tl2": {"Vzz_1e21_V_per_m2": -5.51, "asymmetry": 0.52}, "Pb": {"Vzz_1e21_V_per_m2": 4.81, "asymmetry": 0.14, "Vzz_axis": "towards a neighbouring Se"}, "Ce": {"Vzz_1e21_V_per_m2": null}, "Se1": {"Vzz_1e21_V_per_m2": -6.51, "asymmetry": 0.34}, "Se2": {"Vzz_1e21_V_per_m2": 4.8, "asymmetry": 0.88}}}, "structure": {"cell": {"a": 7.462, "b": 4.296, "c": 7.894, "beta": 107.97}, "sites": [["Tl", "1a", 0, 0, 0], ["Tl", "1e", 0.5, 0.5, 0], ["Pb", "1f", 0, 0.5, 0.5], ["Ce", "1g", 0.5, 0, 0.5], ["Se", "2m", 0.2607, 0, 0.7163], ["Se", "2n", 0.2785, 0.5, 0.2886]], "relaxed_in": "r²SCAN+rVV10", "starting_structure": "a calculated one from the Alexandria database"}, "ground_state": {"method": "r²SCAN+rVV10", "program": "dft", "energy_above_hull_meV_per_atom": 14, "magnetic_order": "none"}, "notes_on_the_results": {"notes": ["In 10²¹ V/m², Vzz comes out as +7.45 (asymmetry 0.91) at Ce. That isn't given as a value, since the f shell may be partly filled, and this calculation can't be relied on for which of its orbitals are filled.", "By Löwdin's projections, Pb's p orbital along the axis of Vzz holds 0.52 electrons, and the two across it 0.54 each on average. These counts move charge from anions to cations, so they compare only between sites with like neighbours, and to about 0.03 electron. In our tests an imbalance of under 0.2 electron followed the gradient poorly.", "Where the asymmetry is near 1, Vzz's sign and axis say little.", "The remaining notes are on the crystal's structure and ground state.", "Its Ce comes out tetravalent, with no moment, which is doubtful in a compound without N, O, F or Cl: in our tests Ce was trivalent in all 30 such compounds that had a gap and a measured structure, though most of their formulas ask for that. So the real crystal, if it exists, may have moments on Ce, and then a narrower gap or none, whatever the method's usual error."]}, "run_times": {"this_property": ["r²SCAN+rVV10 single point with electric field gradients (8 atoms, 168 k-points): 79 s on 4 vCPUs (Intel Xeon).", "r²SCAN+rVV10 single point (8 atoms, 168 k-points): 95 s on 4 vCPUs (Intel Xeon).", "Together these used 12 vCPU-minutes."]}}